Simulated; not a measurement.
{"film": "amorphous In–Ga–Zn oxide (In:Ga:Zn = 3:1:2)", "defect": "one added H", "method": "Plane-wave PAW DFT in VASP 6.6.1, with the potentials In_d, Ga_d_GW, Zn, O and H, at 450 eV, in a periodic amorphous cell of about 72 metal atoms, made self-consistent at the one k-point (¼, ¼, ¼). Each run begins with a rough one in PBEsol, which in a charged cell gives a BRMIX warning, as it starts from neutral atoms. Every run is a single point at a structure that r²SCAN relaxed in our DFT code, in a cell that a learned potential had quenched. A defect's structure is a minimum from a search about one site. It needn't be the lowest there, nor its charge the stable one. The cell has one defect for about 100 O, and a uniform background cancels any charge. Its O are matched to the perfect film's by the least movement, which also names any vacant site, and a distance from the defect is from the nearest of that site and its H. r²SCAN and LAK are meta-GGAs, and HSE06 is a screened hybrid. A quadrupole coupling, as NMR sees it, is C_Q = eQV_zz/h, where V_zz is the largest principal value in size of the electric field gradient at the nucleus, with the atoms at rest and no spin. η is that tensor's asymmetry, from 0 to 1, and near 1 the sign of C_Q means little. Q is 2.85783 for ²H, −25.58 for ¹⁷O, 772 for ¹¹⁵In, 107 for ⁷¹Ga and 122 for ⁶⁷Zn, in mb (Pyykkö, Mol. Phys. 116, 1328, 2018), the last good to 8%. The cores are frozen, so their polarisation is left out. The atoms described are any H, any hydroxyl's O, the nearest metal to any H on metal and, where electrons are trapped, the nearby metal or pair of metals whose spheres gain most s electrons in r²SCAN. Beside an H, those must also match the metals that hold the electrons in our DFT code. If that leaves no O or no metal, the most changed one is added, which is that within 4 Å whose 1s level the defect moves most, up or down. In, Ga and Zn count as bonded to O within 2.65, 2.35 and 2.5 Å, and to H within 2.45, 2.2 and 2.25, and H to O within 1.3.", "film's_making": "The film is modelled by 7 cubic, periodic and stoichiometric cells of 168 atoms, with no surface and no hydrogen of their own. A learned potential cooled each from a melt, at 10 K/ps from 1,900 to 700 K, at no pressure. 1 more of this film's cells was dropped for beginning to crystallise. r²SCAN relaxed the cells to zero pressure, though a cube keeps a shear stress of about 1 GPa, and aged them: it put a vacancy (neutral, and +2) or a proton at each O, or a hydride beside each metal atom, relaxed, undid that and relaxed again, and kept any form that was over 0.04 eV lower with no O–O or metal–metal bond. A wider search can still find lower ones. A sputtered or ALD film isn't made so, and its structure may differ.", "known_errors": "Against PySCF's r²SCAN with all electrons in 11 small molecules, the gradients at In, Ga and Zn were on average 10 to 12% too small with the usual potentials, and 2 to 4% with semicore ones, which free the next s and p shells. With either they were about 4% too small at O, and 3% too large at H. In four cells of amorphous InGaZnO₄, semicore potentials raised In's by 10%, Ga's by 9% and Zn's by 4%. No value here is corrected for that. In five defects' cells with the usual potentials, a cutoff of 600 eV or four k-points moved an element's in r²SCAN by under 1% on average. No larger cell was tried, and no second code has repeated a film.", "lab_check": "Against seven measured couplings of Zn, Ga and O in crystalline oxides and hydroxides, r²SCAN's median miss was 20%, which misses our bar of 15%, LAK's 20% and HSE06's 18%. r²SCAN's were 20 to 26% too small at three Ga, 43% at the one Zn, and up to 17% too large at three O. With semicore potentials, which we tried afterwards, its median miss was 18%. We found none at In or H, or in a film.", "series": "Quadrupole couplings: added H atoms in amorphous In–Ga–Zn oxide (In:Ga:Zn = 3:1:2)", "cell": {"name": "cell 7, site 112", "atoms_with_no_defect": "In36 Ga12 Zn24 O96", "side_Å": 12.89, "film's_density_g/cm³": 6.19}, "charge": "−1", "hydrogen_is": "H on metal", "atoms_within_4_Å_of_the_defect_or_described_below,_by_their_numbers_in_this_cell,_xyz_in_Å": "H 168: 0.00 0.00 0.00; Zn 49: -1.62 -0.51 0.10; In 3: 1.06 -1.32 -0.89; In 32: 1.10 0.71 1.74; O 161: 0.48 2.29 0.59; O 88: -1.16 -1.50 -1.59; O 104: 1.90 -1.27 1.13; O 115: 2.53 0.60 -0.69; In 6: 1.10 2.15 -1.44; O 109: -0.47 -0.12 2.84; O 119: -2.68 1.07 0.20; O 164: 0.45 0.59 -2.88; O 75: -1.97 -2.15 1.01; In 35: -1.50 2.87 0.24; O 112: 0.54 -3.45 -0.41; In 25: -1.26 -0.61 -3.48; O 89: -0.64 3.34 -1.64; In 22: -1.59 -3.50 -0.74; In 1: -1.17 -2.25 2.99; O 126: 2.43 -2.31 -2.04; O 108: 3.06 1.07 2.27; In 33: 3.84 -0.40 0.89", "about_this_form": ["This form came from a search for H on metal, which usually isn't the lowest at this charge: in r²SCAN a hydroxyl beside a metal–metal bond is often lower."], "nuclei": [{"nucleus": "²H of atom 168", "is": "an H on metal", "neighbours_(and_how_many_O_each_metal_has)": "Zn at 1.70 Å (3 O), In at 1.91 Å (5 O), In at 2.18 Å (5 O); nearest O at 2.41 and 2.47 Å", "C_Q_MHz": {"r²SCAN": -0.038, "LAK": -0.039, "HSE06": -0.039}, "η": {"r²SCAN": 0.83, "LAK": 0.81, "HSE06": 0.87}}, {"nucleus": "¹⁷O of atom 161", "is": "the most changed O within 4 Å", "neighbours_(and_how_many_O_each_metal_has)": "In at 2.05 Å (5 O), In at 2.09 Å (6 O), In at 2.13 Å (6 O)", "from_the_defect_Å": 2.41, "in_the_perfect_film": "Zn at 2.13 Å (5 O), In at 2.16 Å (6 O), In at 2.18 Å (6 O), In at 2.20 Å (6 O)", "moved_from_there_Å": 1.2, "in_the_perfect_film_in_r²SCAN": {"C_Q_MHz": 1.24, "η": 0.94}, "C_Q_MHz": {"r²SCAN": 2.91, "LAK": 2.67, "HSE06": 3.11}, "η": {"r²SCAN": 0.5, "LAK": 0.48, "HSE06": 0.51}}, {"nucleus": "⁶⁷Zn of atom 49", "is": "the nearest metal to an H on metal", "neighbours": "O at 1.91, 1.91 and 2.01 Å; H at 1.70 Å; nearest metal In at 2.97 Å", "from_the_defect_Å": 1.7, "in_the_perfect_film": "O at 1.97, 1.99, 2.12, 2.13 and 2.15 Å; nearest metal In at 3.10 Å", "moved_from_there_Å": 0.46, "in_the_perfect_film_in_r²SCAN": {"C_Q_MHz": -16.0, "η": 0.56}, "C_Q_MHz": {"r²SCAN": 24.1, "LAK": 24.5, "HSE06": 24.6}, "η": {"r²SCAN": 0.65, "LAK": 0.63, "HSE06": 0.68}}], "other_atoms_within_4_Å": {"columns": "the atom (and its neighbours), its distance from the defect in Å, C_Q in MHz in the perfect film in r²SCAN, the same here in r²SCAN, LAK and HSE06, and η here in r²SCAN", "rows": ["In 3 (5 O and 1 H, was 5 O) 1.91 234 -296 -295 -313 0.46", "In 32 (5 O and 1 H, was 6 O) 2.18 -282 294 293 306 0.22", "O 88 (In3Zn) 2.47 -3.02 -2.11 1.92 -2.30 0.91", "O 104 (In4) 2.55 -2.00 -1.18 1.12 -1.28 0.97", "O 115 (In4) 2.69 4.45 3.68 3.37 3.95 0.27", "In 6 (6 O) 2.81 -122 -143 -141 -150 0.44", "O 109 (In3Zn) 2.88 -2.20 -3.74 -3.56 -3.97 0.79", "O 119 (InGaZn, was In2GaZn) 2.90 -2.97 2.69 2.49 2.85 0.88", "O 164 (In2Ga) 2.97 3.57 4.02 3.74 4.27 0.21", "O 75 (In2Zn2) 3.08 1.54 1.75 1.64 1.85 0.31", "In 35 (6 O) 3.25 250 200 200 209 0.52", "O 112 (In3Ga) 3.52 4.64 4.42 4.19 4.62 0.16", "In 25 (6 O) 3.75 -132 -203 -203 -215 0.29", "O 89 (In2GaZn) 3.78 -1.04 1.53 1.55 1.51 0.84", "In 22 (6 O) 3.92 244 157 157 165 0.84", "In 1 (6 O) 3.92 -346 -294 -293 -311 0.73", "O 126 (In3) 3.93 3.66 4.40 4.07 4.64 0.31", "O 108 (In3Zn) 3.96 3.03 2.59 2.36 2.82 0.17", "In 33 (6 O) 3.96 160 131 130 138 0.92"]}, "run_times": ["r²SCAN ground state, with core levels and field gradients, in VASP, 2 runs (168 to 169 atoms): 660 to 721 s each on 16 vCPUs (AMD EPYC).", "LAK ground state, with core levels and field gradients, in VASP (169 atoms): 984 s on 16 vCPUs (AMD EPYC).", "HSE06 ground state, with core levels and field gradients, in VASP (169 atoms): 3,881 s on 16 vCPUs (AMD EPYC)."]}